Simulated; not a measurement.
{"formula": "BaMgZnO3", "space_group": "Cmcm", "property": "Bader charges", "method": {"name": "r²SCAN, with Bader's analysis of the density", "program": "our DFT code", "known_error": "In our tests on over 100 crystals, our DFT code's and VASP's mean charges of an element differed by 0.01 e in the median, and by about 0.3 e at most, in perchlorates, where our DFT code's match a calculation with all the electrons."}, "notes": ["A Bader charge is not an oxidation state: in a salt it's usually smaller, and in an alloy it also counts how the atoms share the space.", "Our own script averages the atoms' charges, and gives any maximum of the density on a bond between two like atoms of a non-metal or metalloid to those atoms.", "The remaining notes are on the crystal's structure and ground state.", "The gap in r²SCAN is typically 20 to 30% too narrow, by our tests."], "structure": {"cell": {"a": 5.556, "b": 10.366, "c": 5.567}, "sites": [["Ba", "4c", 0, 0.2387, 0.25], ["Mg", "4c", 0, 0.555, 0.25], ["Zn", "4c", 0, 0.9366, 0.25], ["O", "4c", 0, 0.7462, 0.25], ["O", "8e", 0.2512, 0, 0]], "relaxed_in": "r²SCAN", "starting_structure": "a calculated one from the Alexandria database"}, "values": {"mean_charges_e": {"Ba": 1.52, "Mg": 1.73, "Zn": 1.26, "O": -1.5}, "mean_basin_volumes_Å3": {"Ba": 23.1, "Mg": 4.7, "Zn": 9.2, "O": 14.4}}, "ground_state": {"method": "r²SCAN", "program": "our DFT code", "energy_above_hull_meV_per_atom": 80, "magnetic_order": "none"}, "run_times": {"this_property": ["Our DFT code, r²SCAN single point with Bader charges (12 atoms, 300 k-points): 19 s on 4 vCPUs (AMD EPYC)."]}}